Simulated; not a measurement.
{"material": "amorphous SiO₂/largely crystalline HfO₂ with an oxide layer of 50% La and 50% Nb", "family": "dipole layers between amorphous silica and largely crystalline hafnia", "design": {"dopant": "La", "codopant": "Nb", "share": 50}, "added_cations_1e14_per_cm2": {"La": 3.63, "Nb": 3.63}, "method": "Learned potentials made this structure. NEP89 quenched the two films, and PET-MAD relaxed them, and then, with every mass set to 25 u, melted the middle of the stack at 5000 K, held it at 3200 K for 4.5 ps, cooled it to 1400 K in 9 ps and then to 100 K, and relaxed it. r²SCAN at 500 eV (PAW, Γ point, dipole correction) then relaxed it for up to 12 steps, towards 0.12 eV/Å. Atoms tagged 0 stayed where the potentials put them, and those tagged 2 moved as one body. The undoped stacks' and crystalline oxides' values were calculated beforehand in the DFT code, with the same PAW files. A threshold shift is the vacuum step of a blank, which is the same stack with a layer of HfO₂, less this stack's.", "check_against_measurements": "This method missed its check: for six elements, differences between mean shifts were 0.32 V off, where 0.25 was allowed and predicting no change gives 0.44. That supports a large change's direction, and not its size. The other quantities are unchecked. No measured shift was compared for Nb.", "limits": "There is no silicon channel, gate metal or fixed charge, and the layer was put at the interface by hand. The potentials have no explicit long-range electrostatics. PET-MAD's energies favour large dipoles more than r²SCAN's do, so it probably exaggerates differences between layers. The slab's free faces can set its gap. The melt's height is fixed by an assumed volume for each oxide, which the added thickness mostly repeats.", "note": "This is one small glass. Its step scatters from glass to glass by 0.6 to 1.2 V, depending on the layer, so only the mean of many is a prediction. A state's shares are as the DFT code divides it among the atoms, and another division would give other shares.", "zero_of_the_shifts": "The blank only adds HfO₂ to HfO₂, which should shift nothing, yet its vacuum step lies 0.26 ± 0.05 V from that of the stack with no layer, for an unknown cause. So the zero of these shifts is unsure by about that much, and those from the blank were mostly more negative than the measured ones.", "threshold_shift_of_all_cells_V": {"mean": -0.347, "standard_error": 0.067, "cells": 127, "mean_from_the_stack_with_no_layer": -0.077}, "r2SCAN": {"vacuum_step_hafnia_less_silica_eV": -1.754, "slab_gap_eV": 3.486, "highest_filled_state_shares": {"O": 0.95, "Si": 0.03, "Hf": 0.0, "Nb": 0.01, "La": 0.01}, "lowest_empty_state_shares": {"O": 0.32, "Si": 0.01, "Hf": 0.03, "Nb": 0.61, "La": 0.03}, "threshold_shift_V": 0.609, "largest_force_left_eV_per_angstrom": 0.092, "dopants": {"La": {"effective_coordination_number": 6.69, "oxygen_bond_angstrom": 2.493, "share_of_its_oxygens_on_Si": 0.37, "share_of_its_oxygens_on_Hf": 0.56}, "Nb": {"effective_coordination_number": 4.51, "oxygen_bond_angstrom": 1.907, "share_of_its_oxygens_on_Si": 0.28, "share_of_its_oxygens_on_Hf": 0.39}}, "Si_O_Si_bridges": 42, "oxygens_on_one_Si": 13, "O_O_bonds": 0}, "structure_from_the_learned_potentials": {"cell_angstrom": [10.5, 10.5, 30.0], "elements": "O O O O O O O O O Si O O Si Si O Si Si Si O O O O O O O Si O O O O O Si O O O O O O O O O O Si Si Si O Si O O O Si O O O Si Si O O Si Si Si O Si O Si Si O O Si O Si Si O Hf O O Hf Hf Hf O O Hf Hf O O O O Hf O O O O Hf Hf Hf Hf Hf O O O O Hf Hf O O O Hf O Hf O O O Hf Hf O O Hf O O Hf O Hf O O O Hf Hf O O O O O O Hf O O O O O O O O O O O O O O O O O Nb O O La La O Nb La Nb O O O O O O Nb La", "tags": "011011101101010001010010001001110010000111001101111111010001000001001111211122121221111211221111112221122222122211212222221212211111221222121111111111111111111111111111", "positions_angstrom": [[2.528, 2.356, 8.016], [4.245, 7.956, 12.898], [9.548, 10.24, 11.158], [9.384, 2.866, 5.743], [10.199, 1.175, 17.046], [1.257, 3.668, 12.527], [2.524, 1.246, 15.819], [5.701, 1.542, 8.401], [5.121, 2.011, 11.062], [2.404, 8.581, 9.793], [9.777, 0.232, 6.013], [2.993, 9.717, 14.087], [1.121, 2.605, 8.79], [10.198, 10.324, 12.663], [4.651, 5.591, 5.473], [5.046, 5.304, 8.628], [5.757, 1.38, 6.788], [10.131, 9.385, 9.913], [10.267, 6.33, 7.829], [7.773, 1.546, 12.757], [6.161, 8.542, 8.131], [0.676, 4.146, 8.633], [3.571, 9.59, 16.633], [8.3, 8.687, 6.461], [2.06, 7.514, 8.614], [2.782, 2.344, 6.397], [4.446, 10.253, 11.877], [6.246, 7.569, 5.688], [6.214, 5.723, 7.596], [9.898, 7.836, 10.368], [1.224, 9.701, 9.73], [9.445, 6.52, 11.178], [2.756, 3.814, 5.709], [6.211, 10.37, 6.314], [7.453, 2.6, 10.328], [10.495, 1.789, 7.948], [9.468, 9.701, 8.467], [2.093, 6.323, 6.304], [4.251, 1.66, 6.175], [3.89, 9.081, 9.362], [1.3, 2.178, 10.34], [6.016, 8.505, 10.834], [6.706, 8.83, 6.634], [8.045, 3.649, 6.33], [2.508, 8.456, 12.948], [5.31, 1.321, 13.817], [3.29, 5.213, 6.292], [6.423, 9.254, 13.405], [0.459, 1.246, 12.704], [4.853, 6.621, 9.539], [4.51, 1.278, 12.383], [5.467, 4.009, 9.462], [0.82, 9.144, 12.878], [10.406, 6.135, 12.44], [1.117, 7.121, 7.343], [7.68, 2.897, 11.918], [1.428, 1.684, 5.748], [7.371, 4.934, 5.501], [9.78, 4.975, 8.595], [1.534, 2.182, 11.944], [6.162, 5.963, 5.99], [6.855, 2.518, 6.353], [9.676, 9.382, 6.896], [8.59, 4.231, 7.769], [10.389, 1.69, 6.317], [5.257, 8.2, 9.427], [3.717, 4.89, 7.822], [0.492, 8.458, 6.651], [5.344, 8.966, 12.237], [9.271, 5.353, 10.068], [5.916, 2.486, 9.743], [2.413, 10.123, 15.559], [3.526, 9.124, 24.527], [5.453, 6.787, 20.203], [1.082, 2.74, 19.372], [1.675, 5.413, 18.83], [1.777, 2.723, 24.096], [1.777, 7.972, 24.094], [10.243, 4.357, 19.21], [7.028, 6.683, 24.463], [8.312, 8.245, 17.18], [3.526, 5.308, 22.996], [5.277, 7.971, 24.095], [5.217, 2.737, 18.757], [8.981, 3.821, 12.25], [2.141, 7.347, 14.081], [0.031, 5.374, 20.91], [0.03, 0.058, 22.996], [0.046, 0.428, 20.758], [7.034, 5.648, 20.937], [0.024, 3.873, 24.52], [5.275, 9.438, 22.707], [1.916, 1.346, 20.463], [5.144, 1.443, 20.298], [1.514, 2.079, 17.371], [8.748, 1.185, 20.201], [9.022, 2.611, 16.586], [5.309, 0.153, 18.706], [0.028, 6.684, 24.463], [3.528, 1.433, 24.469], [1.777, 4.187, 22.705], [3.669, 9.286, 18.823], [3.69, 4.198, 19.172], [8.779, 9.442, 22.703], [1.779, 1.461, 22.515], [8.78, 6.713, 22.509], [8.777, 2.721, 24.089], [0.028, 9.125, 24.52], [7.212, 0.395, 14.241], [7.024, 3.872, 24.516], [5.273, 1.459, 22.509], [7.028, 1.432, 24.46], [8.695, 6.837, 20.387], [1.834, 6.928, 20.306], [5.277, 6.71, 22.511], [3.478, 2.684, 20.586], [5.275, 2.722, 24.09], [8.776, 4.19, 22.702], [8.782, 1.462, 22.507], [0.026, 5.307, 22.994], [1.779, 6.709, 22.511], [7.027, 0.056, 22.994], [3.239, 6.167, 16.494], [3.527, 3.874, 24.522], [3.743, 7.956, 20.395], [7.026, 5.307, 22.994], [3.527, 0.056, 23.0], [8.837, 2.796, 19.012], [0.947, 5.139, 14.93], [8.738, 5.525, 14.419], [3.412, 5.465, 20.838], [6.963, 0.718, 20.886], [1.78, 9.436, 22.703], [8.778, 7.974, 24.091], [3.58, 0.102, 20.752], [3.526, 6.682, 24.466], [0.027, 1.432, 24.466], [5.274, 4.188, 22.7], [1.983, 8.23, 18.701], [7.027, 9.123, 24.52], [0.179, 3.856, 17.192], [10.439, 7.885, 20.204], [2.913, 3.536, 17.35], [7.153, 8.045, 19.84], [7.311, 1.9, 15.869], [6.439, 9.988, 16.258], [5.1, 5.468, 18.832], [2.222, 0.54, 18.556], [9.756, 3.022, 14.801], [9.124, 10.045, 13.872], [7.965, 6.703, 11.903], [7.29, 5.548, 13.255], [5.266, 8.111, 18.152], [2.999, 1.822, 12.472], [4.462, 7.693, 15.294], [10.462, 9.128, 18.037], [6.543, 3.938, 12.556], [6.961, 9.151, 17.943], [10.397, 7.636, 14.566], [1.583, 5.51, 16.725], [8.95, 5.737, 18.778], [2.418, 8.07, 11.321], [0.465, 6.939, 16.82], [0.982, 9.474, 15.882], [6.044, 6.296, 14.278], [8.331, 10.368, 18.767], [10.355, 4.335, 13.56], [5.027, 1.503, 16.698]]}, "structure_after_r2SCAN": {"cell_angstrom": [10.5, 10.5, 30.0], "elements": "O O O O O O O O O Si O O Si Si O Si Si Si O O O O O O O Si O O O O O Si O O O O O O O O O O Si Si Si O Si O O O Si O O O Si Si O O Si Si Si O Si O Si Si O O Si O Si Si O Hf O O Hf Hf Hf O O Hf Hf O O O O Hf O O O O Hf Hf Hf Hf Hf O O O O Hf Hf O O O Hf O Hf O O O Hf Hf O O Hf O O Hf O Hf O O O Hf Hf O O O O O O Hf O O O O O O O O O O O O O O O O O Nb O O La La O Nb La Nb O O O O O O Nb La", "tags": "011011101101010001010010001001110010000111001101111111010001000001001111211122121221111211221111112221122222122211212222221212211111221222121111111111111111111111111111", "positions_angstrom": [[2.528, 2.356, 8.016], [4.256, 7.964, 12.799], [9.559, 10.332, 11.096], [9.384, 2.866, 5.743], [10.164, 1.31, 16.809], [1.331, 3.686, 12.407], [2.477, 1.394, 15.472], [5.701, 1.542, 8.401], [5.169, 2.047, 11.031], [2.411, 8.604, 9.745], [9.777, 0.232, 6.013], [2.969, 9.817, 13.814], [1.121, 2.605, 8.79], [10.222, 10.353, 12.589], [4.651, 5.591, 5.473], [5.046, 5.304, 8.628], [5.757, 1.38, 6.788], [10.142, 9.423, 9.896], [10.267, 6.33, 7.829], [7.79, 1.513, 12.602], [6.161, 8.542, 8.131], [0.676, 4.146, 8.633], [3.576, 9.789, 16.339], [8.3, 8.687, 6.461], [2.06, 7.514, 8.614], [2.782, 2.344, 6.397], [4.539, 10.26, 11.749], [6.246, 7.569, 5.688], [6.214, 5.723, 7.596], [9.862, 7.889, 10.357], [1.236, 9.724, 9.7], [9.384, 6.566, 11.122], [2.756, 3.814, 5.709], [6.211, 10.37, 6.314], [7.486, 2.618, 10.22], [10.495, 1.789, 7.948], [9.468, 9.701, 8.467], [2.093, 6.323, 6.304], [4.251, 1.66, 6.175], [3.894, 9.11, 9.318], [1.285, 2.123, 10.312], [6.054, 8.47, 10.766], [6.706, 8.83, 6.634], [8.045, 3.649, 6.33], [2.501, 8.468, 12.842], [5.315, 1.311, 13.739], [3.29, 5.213, 6.292], [6.44, 9.218, 13.328], [0.514, 1.249, 12.706], [4.804, 6.63, 9.51], [4.54, 1.266, 12.294], [5.469, 4.026, 9.468], [0.792, 9.129, 12.725], [10.381, 6.163, 12.344], [1.117, 7.121, 7.343], [7.713, 2.889, 11.809], [1.428, 1.684, 5.748], [7.371, 4.934, 5.501], [9.78, 4.975, 8.595], [1.567, 2.173, 11.898], [6.162, 5.963, 5.99], [6.855, 2.518, 6.353], [9.676, 9.382, 6.896], [8.59, 4.231, 7.769], [10.389, 1.69, 6.317], [5.239, 8.196, 9.393], [3.717, 4.89, 7.822], [0.492, 8.458, 6.651], [5.374, 8.949, 12.149], [9.215, 5.398, 10.026], [5.938, 2.504, 9.701], [2.396, 10.264, 15.266], [3.524, 9.312, 24.14], [5.438, 6.954, 19.84], [1.006, 2.877, 19.026], [1.691, 5.537, 18.527], [1.775, 2.912, 23.71], [1.776, 8.161, 23.707], [10.234, 4.536, 18.84], [7.027, 6.872, 24.076], [8.341, 8.407, 16.88], [3.524, 5.497, 22.609], [5.276, 8.16, 23.708], [5.225, 2.918, 18.372], [9.029, 3.794, 12.086], [2.14, 7.427, 14.024], [-0.004, 5.544, 20.541], [0.029, 0.247, 22.609], [0.043, 0.581, 20.381], [7.034, 5.818, 20.559], [0.023, 4.062, 24.133], [5.274, 9.627, 22.32], [1.913, 1.523, 20.082], [5.157, 1.631, 19.907], [1.474, 2.24, 17.012], [8.758, 1.374, 19.847], [8.971, 2.741, 16.376], [5.33, 0.318, 18.361], [0.026, 6.873, 24.076], [3.527, 1.622, 24.082], [1.776, 4.376, 22.318], [3.673, 9.475, 18.51], [3.728, 4.38, 18.78], [8.778, 9.631, 22.316], [1.778, 1.65, 22.128], [8.779, 6.902, 22.122], [8.775, 2.91, 23.702], [0.026, 9.314, 24.134], [7.256, 0.383, 14.109], [7.023, 4.06, 24.129], [5.272, 1.648, 22.122], [7.027, 1.621, 24.073], [8.7, 6.982, 20.004], [1.852, 7.098, 19.934], [5.275, 6.899, 22.124], [3.465, 2.862, 20.176], [5.274, 2.911, 23.703], [8.775, 4.379, 22.315], [8.781, 1.651, 22.12], [0.025, 5.496, 22.608], [1.778, 6.898, 22.124], [7.026, 0.244, 22.607], [3.331, 6.276, 16.334], [3.526, 4.063, 24.135], [3.741, 8.143, 20.073], [7.025, 5.496, 22.607], [3.526, 0.245, 22.613], [8.789, 2.984, 18.658], [1.013, 5.198, 14.684], [8.734, 5.464, 14.329], [3.466, 5.65, 20.456], [6.97, 0.911, 20.515], [1.778, 9.625, 22.316], [8.777, 8.163, 23.704], [3.589, 0.289, 20.378], [3.525, 6.871, 24.079], [0.026, 1.621, 24.079], [5.273, 4.377, 22.313], [2.013, 8.388, 18.353], [7.026, 9.312, 24.133], [0.174, 4.01, 16.87], [10.447, 8.04, 19.84], [2.887, 3.687, 16.998], [7.16, 8.223, 19.512], [7.32, 1.955, 15.636], [6.412, 10.059, 15.982], [5.152, 5.641, 18.457], [2.209, 0.704, 18.195], [9.819, 3.032, 14.599], [9.144, 10.039, 13.783], [7.926, 6.721, 11.882], [7.266, 5.521, 13.208], [5.265, 8.272, 17.852], [3.036, 1.807, 12.385], [4.551, 7.815, 15.175], [10.492, 9.338, 17.746], [6.581, 3.893, 12.505], [6.986, 9.298, 17.671], [10.339, 7.68, 14.409], [1.654, 5.63, 16.422], [8.92, 5.885, 18.396], [2.427, 8.048, 11.246], [0.505, 7.043, 16.574], [0.974, 9.629, 15.62], [6.027, 6.228, 14.266], [8.323, 10.546, 18.442], [10.379, 4.346, 13.379], [4.98, 1.648, 16.3]]}, "run_times": ["melt and quench of 2 cells with the learned potential PET-MAD, 64 runs (168 atoms): 2,417 to 5,120 s each on 4 vCPUs (AMD EPYC, Intel Xeon).", "r²SCAN relaxation, 127 runs (168 atoms): 125 to 1,059 s each on 16 vCPUs (AMD EPYC, Intel Xeon).", "HSE06 single point, 4 runs (168 atoms): 414 to 1,059 s each on 16 vCPUs (AMD EPYC, Intel Xeon)."]}